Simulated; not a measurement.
{"formula": "CaMg2Cu2Ge2", "space_group": "R-3m", "property": "electric field gradients and quadrupole couplings", "method": {"name": "r²SCAN", "program": "dft", "known_error": "In our tests on 74 crystals, 83 quadrupole couplings of various elements lay typically 10% from the measured ones, and within 25% four times in five, though small ones can be far off."}, "notes": ["The gradients are for atoms at rest. Vzz is the tensor's principal value of largest size. A coupling is the size of eQVzz/h, for the isotope's tabulated quadrupole moment Q (Stone, IAEA, INDC(NDS)-0833, 2021)."], "caution": "Some of these results are doubtful; see the notes after them.", "values": {"sites": {"Ca": {"Vzz_1e21_V_per_m2": -0.3, "asymmetry": 0.0, "isotope": "43Ca", "quadrupole_coupling_size_MHz": 0.3, "highest_NQR_line_MHz": 0.064}, "Mg": {"Vzz_1e21_V_per_m2": 0.5, "asymmetry": 0.0, "isotope": "25Mg", "quadrupole_coupling_size_MHz": 2.4, "highest_NQR_line_MHz": 0.721}, "Cu": {"Vzz_1e21_V_per_m2": 5.5, "asymmetry": 0.0, "Vzz_axis": "along c", "isotope": "63Cu", "quadrupole_coupling_size_MHz": 29.3, "highest_NQR_line_MHz": 14.6}, "Ge": {"Vzz_1e21_V_per_m2": 3.57, "asymmetry": 0.0, "isotope": "73Ge", "quadrupole_coupling_size_MHz": 16.9, "highest_NQR_line_MHz": 2.82}}}, "structure": {"cell": {"a": 4.25, "c": 24.875}, "sites": [["Ca", "3a", 0, 0, 0], ["Mg", "6c", 0, 0, 0.1336], ["Cu", "6c", 0, 0, 0.4206], ["Ge", "6c", 0, 0, 0.2516]], "relaxed_in": "r²SCAN", "starting_structure": "a calculated one from the Alexandria database"}, "ground_state": {"method": "r²SCAN", "program": "dft", "energy_above_hull_meV_per_atom": 28, "magnetic_order": "none"}, "notes_on_the_results": {"notes": ["By Löwdin's projections, Cu's d orbitals hold 9.78 electrons, and dxy + dx²−y² − (dxz + dyz)/2 − dz² is −0.06, with z along the axis of Vzz. These counts move charge from anions to cations, so they compare only between sites with like neighbours, and to about 0.03 electron. A positive imbalance makes Vzz more positive, but uneven p orbitals, which aren't counted, often outweigh it.", "At Ca, Mg and Ge, a coarser mesh of k-points may change the gradient by up to a quarter, or by 0.04 × 10²¹ V/m² where it is small."]}, "run_times": {"this_property": ["r²SCAN single point with electric field gradients (7 atoms, 3,200 k-points): 16 s on 16 vCPUs (AMD EPYC).", "r²SCAN single point with electric field gradients (7 atoms, 1,728 k-points): 25 s on 4 vCPUs (AMD EPYC).", "r²SCAN single point (7 atoms, 722 k-points): 20 s on 4 vCPUs (AMD EPYC).", "Together these used 7.3 vCPU-minutes."]}}